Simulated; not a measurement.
{"formula": "K2Ca(SO4)2·H2O", "space_group": "P2_1/m", "property": "infrared spectrum", "method": {"name": "r²SCAN, from the harmonic vibrations at Γ and the Born charges", "program": "dft", "known_error": "In our tests of r²SCAN on 200 measured infrared and Raman lines of 41 crystals, half of the frequencies were within 1.6% and nine in ten within 7%, soft ones worst, but no intensity was compared with a measurement."}, "notes": ["By symmetry, the optical modes are 28Ag + 20Bg, seen in Raman spectra alone; and 19Au + 26Bu, seen in infrared spectra alone.", "Only a few kinds of bond are examined in naming a mode's motion, so it may also stretch others.", "The lines are at their harmonic, transverse frequencies. Stability away from Γ wasn't calculated. Intensities are areas, averaged over directions and for a mole of the formula as it's written. A relative one has the largest as 100, and is null where symmetry forbids the line. Brackets give the direction of the field that is absorbed. Only the main shares of the kinetic energy are given.", "Harmonic stretches of bonds to H lie several per cent above the real ones.", "The remaining notes are on the crystal's structure and ground state.", "The gap in r²SCAN is typically 20 to 30% too narrow, by our tests."], "values": {"infrared_active_lines": 45, "strongest_line_cm-1": 3466, "its_intensity_km_per_mol": 2262, "total_intensity_km_per_mol": 9785, "highest_polar_longitudinal_frequency_cm-1": 3500, "lines": [{"frequency_cm-1": 72, "symmetry": "Au (∥ b)", "relative_intensity": 0, "raman_active": false, "kinetic_energy": "K 50%, O 41%"}, {"frequency_cm-1": 74, "symmetry": "Bu (⊥ b)", "relative_intensity": 0, "raman_active": false, "kinetic_energy": "O 42%, K 36%"}, {"frequency_cm-1": 75, "symmetry": "Bg", "relative_intensity": null, "raman_active": true, "kinetic_energy": "K 55%, O 29%"}, {"frequency_cm-1": 76, "symmetry": "Au (∥ b)", "relative_intensity": 0, "raman_active": false, "kinetic_energy": "O 54%, K 45%"}, {"frequency_cm-1": 78, "symmetry": "Ag", "relative_intensity": null, "raman_active": true, "kinetic_energy": "K 43%, O 37%, S 19%"}, {"frequency_cm-1": 86, "symmetry": "Bg", "relative_intensity": null, "raman_active": true, "kinetic_energy": "K 61%, O 36%"}, {"frequency_cm-1": 88, "symmetry": "Bg", "relative_intensity": null, "raman_active": true, "kinetic_energy": "O 50%, K 44%"}, {"frequency_cm-1": 91, "symmetry": "Au (∥ b)", "relative_intensity": 0, "raman_active": false, "kinetic_energy": "K 40%, O 38%, S 15%"}, {"frequency_cm-1": 95, "symmetry": "Ag", "relative_intensity": null, "raman_active": true, "kinetic_energy": "O 44%, Ca 23%, K 19%"}, {"frequency_cm-1": 100, "symmetry": "Bg", "relative_intensity": null, "raman_active": true, "kinetic_energy": "O 51%, K 45%"}, {"frequency_cm-1": 101, "symmetry": "Au (∥ b)", "relative_intensity": 0, "raman_active": false, "kinetic_energy": "K 53%, O 42%"}, {"frequency_cm-1": 109, "symmetry": "Bu (⊥ b)", "relative_intensity": 3, "raman_active": false, "kinetic_energy": "O 58%, K 25%"}, {"frequency_cm-1": 112, "symmetry": "Ag", "relative_intensity": null, "raman_active": true, "kinetic_energy": "O 49%, S 22%, K 19%", "motion": "shifts SO₄ groups"}, {"frequency_cm-1": 118, "symmetry": "Ag", "relative_intensity": null, "raman_active": true, "kinetic_energy": "O 60%, K 26%"}, {"frequency_cm-1": 121, "symmetry": "Ag", "relative_intensity": null, "raman_active": true, "kinetic_energy": "O 66%, K 24%"}, {"frequency_cm-1": 121, "symmetry": "Bg", "relative_intensity": null, "raman_active": true, "kinetic_energy": "O 63%, K 30%"}, {"frequency_cm-1": 123, "symmetry": "Au (∥ b)", "relative_intensity": 0, "raman_active": false, "kinetic_energy": "O 67%, K 21%"}, {"frequency_cm-1": 131, "symmetry": "Ag", "relative_intensity": null, "raman_active": true, "kinetic_energy": "O 56%, Ca 17%, K 15%"}, {"frequency_cm-1": 131, "symmetry": "Bu (⊥ b)", "relative_intensity": 4, "raman_active": false, "kinetic_energy": "O 45%, K 36%, S 17%"}, {"frequency_cm-1": 133, "symmetry": "Au (∥ b)", "relative_intensity": 1, "raman_active": false, "kinetic_energy": "O 69%, K 24%", "motion": "turns SO₄ groups"}, {"frequency_cm-1": 137, "symmetry": "Bg", "relative_intensity": null, "raman_active": true, "kinetic_energy": "O 66%, K 24%"}, {"frequency_cm-1": 138, "symmetry": "Bu (⊥ b)", "relative_intensity": 0, "raman_active": false, "kinetic_energy": "O 75%"}, {"frequency_cm-1": 143, "symmetry": "Ag", "relative_intensity": null, "raman_active": true, "kinetic_energy": "K 55%, O 30%"}, {"frequency_cm-1": 148, "symmetry": "Bg", "relative_intensity": null, "raman_active": true, "kinetic_energy": "O 62%, S 20%"}, {"frequency_cm-1": 148, "symmetry": "Bu (⊥ b)", "relative_intensity": 3, "raman_active": false, "kinetic_energy": "K 50%, O 36%"}, {"frequency_cm-1": 148, "symmetry": "Ag", "relative_intensity": null, "raman_active": true, "kinetic_energy": "O 73%"}, {"frequency_cm-1": 159, "symmetry": "Au (∥ b)", "relative_intensity": 0, "raman_active": false, "kinetic_energy": "O 61%, K 23%, Ca 16%", "motion": "turns SO₄ groups"}, {"frequency_cm-1": 164, "symmetry": "Bu (⊥ b)", "relative_intensity": 0, "raman_active": false, "kinetic_energy": "O 60%, S 24%", "motion": "shifts SO₄ groups"}, {"frequency_cm-1": 164, "symmetry": "Bg", "relative_intensity": null, "raman_active": true, "kinetic_energy": "O 70%, Ca 21%", "motion": "turns SO₄ groups"}, {"frequency_cm-1": 176, "symmetry": "Ag", "relative_intensity": null, "raman_active": true, "kinetic_energy": "K 53%, Ca 26%, O 15%"}, {"frequency_cm-1": 178, "symmetry": "Bu (⊥ b)", "relative_intensity": 7, "raman_active": false, "kinetic_energy": "K 36%, O 35%, Ca 21%"}, {"frequency_cm-1": 182, "symmetry": "Ag", "relative_intensity": null, "raman_active": true, "kinetic_energy": "O 42%, K 33%, Ca 16%"}, {"frequency_cm-1": 185, "symmetry": "Bg", "relative_intensity": null, "raman_active": true, "kinetic_energy": "O 70%, K 22%", "motion": "turns SO₄ groups"}, {"frequency_cm-1": 187, "symmetry": "Au (∥ b)", "relative_intensity": 6, "raman_active": false, "kinetic_energy": "O 61%, K 20%"}, {"frequency_cm-1": 190, "symmetry": "Bu (⊥ b)", "relative_intensity": 2, "raman_active": false, "kinetic_energy": "O 50%, K 35%"}, {"frequency_cm-1": 204, "symmetry": "Ag", "relative_intensity": null, "raman_active": true, "kinetic_energy": "O 73%, Ca 18%", "motion": "shifts H₂O groups"}, {"frequency_cm-1": 209, "symmetry": "Bg", "relative_intensity": null, "raman_active": true, "kinetic_energy": "Ca 57%, O 32%"}, {"frequency_cm-1": 210, "symmetry": "Bu (⊥ b)", "relative_intensity": 2, "raman_active": false, "kinetic_energy": "O 67%, Ca 21%", "motion": "shifts H₂O groups"}, {"frequency_cm-1": 221, "symmetry": "Au (∥ b)", "relative_intensity": 3, "raman_active": false, "kinetic_energy": "O 54%, Ca 40%"}, {"frequency_cm-1": 249, "symmetry": "Bg", "relative_intensity": null, "raman_active": true, "kinetic_energy": "O 86%", "motion": "shifts H₂O groups"}, {"frequency_cm-1": 249, "symmetry": "Au (∥ b)", "relative_intensity": 5, "raman_active": false, "kinetic_energy": "O 88%", "motion": "shifts H₂O groups"}, {"frequency_cm-1": 250, "symmetry": "Ag", "relative_intensity": null, "raman_active": true, "kinetic_energy": "O 55%, Ca 31%"}, {"frequency_cm-1": 253, "symmetry": "Bu (⊥ b)", "relative_intensity": 9, "raman_active": false, "kinetic_energy": "O 50%, Ca 41%"}, {"frequency_cm-1": 282, "symmetry": "Ag", "relative_intensity": null, "raman_active": true, "kinetic_energy": "O 54%, Ca 40%"}, {"frequency_cm-1": 283, "symmetry": "Bu (⊥ b)", "relative_intensity": 5, "raman_active": false, "kinetic_energy": "O 50%, Ca 43%"}, {"frequency_cm-1": 421, "symmetry": "Bg", "relative_intensity": null, "raman_active": true, "kinetic_energy": "O 100%", "motion": "bends SO₄ groups"}, {"frequency_cm-1": 430, "symmetry": "Au (∥ b)", "relative_intensity": 0, "raman_active": false, "kinetic_energy": "O 99%", "motion": "bends SO₄ groups"}, {"frequency_cm-1": 433, "symmetry": "Au (∥ b)", "relative_intensity": 0, "raman_active": false, "kinetic_energy": "O 99%", "motion": "bends SO₄ groups"}, {"frequency_cm-1": 434, "symmetry": "Bg", "relative_intensity": null, "raman_active": true, "kinetic_energy": "O 99%", "motion": "bends SO₄ groups"}, {"frequency_cm-1": 465, "symmetry": "Ag", "relative_intensity": null, "raman_active": true, "kinetic_energy": "O 99%", "motion": "bends SO₄ groups"}, {"frequency_cm-1": 468, "symmetry": "Bu (⊥ b)", "relative_intensity": 0, "raman_active": false, "kinetic_energy": "O 99%", "motion": "bends SO₄ groups"}, {"frequency_cm-1": 486, "symmetry": "Ag", "relative_intensity": null, "raman_active": true, "kinetic_energy": "O 99%", "motion": "bends SO₄ groups"}, {"frequency_cm-1": 501, "symmetry": "Bu (⊥ b)", "relative_intensity": 0, "raman_active": false, "kinetic_energy": "O 99%", "motion": "bends SO₄ groups"}, {"frequency_cm-1": 590, "symmetry": "Bu (⊥ b)", "relative_intensity": 5, "raman_active": false, "kinetic_energy": "O 78%, S 21%", "motion": "bends SO₄ groups"}, {"frequency_cm-1": 592, "symmetry": "Au (∥ b)", "relative_intensity": 9, "raman_active": false, "kinetic_energy": "O 72%, S 22%", "motion": "bends SO₄ groups"}, {"frequency_cm-1": 593, "symmetry": "Ag", "relative_intensity": null, "raman_active": true, "kinetic_energy": "O 78%, S 21%", "motion": "bends SO₄ groups"}, {"frequency_cm-1": 597, "symmetry": "Ag", "relative_intensity": null, "raman_active": true, "kinetic_energy": "O 77%, S 21%", "motion": "bends SO₄ groups"}, {"frequency_cm-1": 600, "symmetry": "Au (∥ b)", "relative_intensity": 4, "raman_active": false, "kinetic_energy": "O 69%, S 20%", "motion": "bends SO₄ groups"}, {"frequency_cm-1": 601, "symmetry": "Bg", "relative_intensity": null, "raman_active": true, "kinetic_energy": "O 59%, H 24%, S 17%", "motion": "bends SO₄ groups"}, {"frequency_cm-1": 602, "symmetry": "Bu (⊥ b)", "relative_intensity": 4, "raman_active": false, "kinetic_energy": "O 78%, S 21%", "motion": "bends SO₄ groups"}, {"frequency_cm-1": 616, "symmetry": "Bg", "relative_intensity": null, "raman_active": true, "kinetic_energy": "O 62%, H 21%, S 17%", "motion": "bends SO₄ groups"}, {"frequency_cm-1": 624, "symmetry": "Au (∥ b)", "relative_intensity": 7, "raman_active": false, "kinetic_energy": "H 77%, O 21%", "motion": "turns H₂O groups"}, {"frequency_cm-1": 630, "symmetry": "Bg", "relative_intensity": null, "raman_active": true, "kinetic_energy": "H 48%, O 45%"}, {"frequency_cm-1": 634, "symmetry": "Bu (⊥ b)", "relative_intensity": 3, "raman_active": false, "kinetic_energy": "O 77%, S 22%", "motion": "bends SO₄ groups"}, {"frequency_cm-1": 635, "symmetry": "Ag", "relative_intensity": null, "raman_active": true, "kinetic_energy": "O 77%, S 21%", "motion": "bends SO₄ groups"}, {"frequency_cm-1": 648, "symmetry": "Bu (⊥ b)", "relative_intensity": 5, "raman_active": false, "kinetic_energy": "O 76%, S 23%", "motion": "bends SO₄ groups"}, {"frequency_cm-1": 652, "symmetry": "Ag", "relative_intensity": null, "raman_active": true, "kinetic_energy": "O 76%, S 23%", "motion": "bends SO₄ groups"}, {"frequency_cm-1": 782, "symmetry": "Bu (⊥ b)", "relative_intensity": 18, "raman_active": false, "kinetic_energy": "H 91%", "motion": "turns H₂O groups"}, {"frequency_cm-1": 788, "symmetry": "Au (∥ b)", "relative_intensity": 0, "raman_active": false, "kinetic_energy": "H 98%", "motion": "turns H₂O groups"}, {"frequency_cm-1": 789, "symmetry": "Bg", "relative_intensity": null, "raman_active": true, "kinetic_energy": "H 97%", "motion": "turns H₂O groups"}, {"frequency_cm-1": 795, "symmetry": "Ag", "relative_intensity": null, "raman_active": true, "kinetic_energy": "H 89%", "motion": "turns H₂O groups"}, {"frequency_cm-1": 975, "symmetry": "Ag", "relative_intensity": null, "raman_active": true, "kinetic_energy": "O 100%", "motion": "stretches S–O symmetrically"}, {"frequency_cm-1": 975, "symmetry": "Bu (⊥ b)", "relative_intensity": 0, "raman_active": false, "kinetic_energy": "O 100%", "motion": "stretches S–O symmetrically"}, {"frequency_cm-1": 997, "symmetry": "Bu (⊥ b)", "relative_intensity": 0, "raman_active": false, "kinetic_energy": "O 100%", "motion": "stretches S–O symmetrically"}, {"frequency_cm-1": 1001, "symmetry": "Ag", "relative_intensity": null, "raman_active": true, "kinetic_energy": "O 100%", "motion": "stretches S–O symmetrically"}, {"frequency_cm-1": 1077, "symmetry": "Bg", "relative_intensity": null, "raman_active": true, "kinetic_energy": "O 54%, S 45%", "motion": "stretches S–O antisymmetrically"}, {"frequency_cm-1": 1083, "symmetry": "Au (∥ b)", "relative_intensity": 6, "raman_active": false, "kinetic_energy": "O 55%, S 45%", "motion": "stretches S–O antisymmetrically"}, {"frequency_cm-1": 1085, "symmetry": "Au (∥ b)", "relative_intensity": 64, "raman_active": false, "kinetic_energy": "O 56%, S 44%", "motion": "stretches S–O antisymmetrically"}, {"frequency_cm-1": 1114, "symmetry": "Ag", "relative_intensity": null, "raman_active": true, "kinetic_energy": "O 56%, S 44%", "motion": "stretches S–O antisymmetrically"}, {"frequency_cm-1": 1115, "symmetry": "Bu (⊥ b)", "relative_intensity": 61, "raman_active": false, "kinetic_energy": "O 55%, S 44%", "motion": "stretches S–O antisymmetrically"}, {"frequency_cm-1": 1121, "symmetry": "Bu (⊥ b)", "relative_intensity": 27, "raman_active": false, "kinetic_energy": "O 55%, S 45%", "motion": "stretches S–O antisymmetrically"}, {"frequency_cm-1": 1136, "symmetry": "Ag", "relative_intensity": null, "raman_active": true, "kinetic_energy": "O 55%, S 45%", "motion": "stretches S–O antisymmetrically"}, {"frequency_cm-1": 1138, "symmetry": "Bg", "relative_intensity": null, "raman_active": true, "kinetic_energy": "O 55%, S 44%", "motion": "stretches S–O antisymmetrically"}, {"frequency_cm-1": 1139, "symmetry": "Ag", "relative_intensity": null, "raman_active": true, "kinetic_energy": "O 54%, S 45%", "motion": "stretches S–O antisymmetrically"}, {"frequency_cm-1": 1139, "symmetry": "Bu (⊥ b)", "relative_intensity": 27, "raman_active": false, "kinetic_energy": "O 55%, S 45%", "motion": "stretches S–O antisymmetrically"}, {"frequency_cm-1": 1169, "symmetry": "Ag", "relative_intensity": null, "raman_active": true, "kinetic_energy": "O 55%, S 44%", "motion": "stretches S–O antisymmetrically"}, {"frequency_cm-1": 1188, "symmetry": "Bu (⊥ b)", "relative_intensity": 12, "raman_active": false, "kinetic_energy": "O 55%, S 45%", "motion": "stretches S–O antisymmetrically"}, {"frequency_cm-1": 1645, "symmetry": "Ag", "relative_intensity": null, "raman_active": true, "kinetic_energy": "H 94%", "motion": "bends H₂O groups"}, {"frequency_cm-1": 1648, "symmetry": "Bu (⊥ b)", "relative_intensity": 2, "raman_active": false, "kinetic_energy": "H 94%", "motion": "bends H₂O groups"}, {"frequency_cm-1": 3452, "symmetry": "Ag", "relative_intensity": null, "raman_active": true, "kinetic_energy": "H 96%", "motion": "stretches O–H symmetrically"}, {"frequency_cm-1": 3456, "symmetry": "Bu (⊥ b)", "relative_intensity": 23, "raman_active": false, "kinetic_energy": "H 96%", "motion": "stretches O–H symmetrically"}, {"frequency_cm-1": 3466, "symmetry": "Au (∥ b)", "relative_intensity": 100, "raman_active": false, "kinetic_energy": "H 92%", "motion": "stretches O–H antisymmetrically"}, {"frequency_cm-1": 3466, "symmetry": "Bg", "relative_intensity": null, "raman_active": true, "kinetic_energy": "H 92%", "motion": "stretches O–H antisymmetrically"}]}, "structure": {"cell": {"a": 6.23, "b": 7.119, "c": 9.741, "beta": 103.94}, "sites": [["K", "4f", 0.1954, 0.0078, 0.3359], ["Ca", "2e", 0.3333, 0.25, 0.9673], ["H", "4f", 0.4038, 0.6397, 0.7518], ["S", "2e", 0.2665, 0.25, 0.6381], ["S", "2e", 0.8393, 0.25, 0.9886], ["O", "2e", 0.0182, 0.25, 0.1183], ["O", "2e", 0.0525, 0.25, 0.5314], ["O", "2e", 0.4499, 0.25, 0.5657], ["O", "2e", 0.5009, 0.25, 0.2231], ["O", "2e", 0.9427, 0.25, 0.8664], ["O", "4f", 0.2804, 0.0828, 0.7317], ["O", "4f", 0.3063, 0.5832, 0.0199]], "relaxed_in": "r²SCAN", "starting_structure": "a measured one from the Crystallography Open Database"}, "ground_state": {"method": "r²SCAN", "program": "dft", "energy_above_hull_meV_per_atom": 0, "magnetic_order": "none"}, "notes_on_the_results": {"notes": ["The Born charges, as means over directions and each element's atoms, are 1.20 for K, 2.42 for Ca, 0.62 for H, 3.32 for S and −1.41 for O. A line's dipole needn't follow from the mean Born charges, since their principal values run from 0.26 to 1.22 for H and from −2.42 to −0.85 for O."]}, "run_times": {"this_property": ["r²SCAN DFPT Γ-point phonons, permittivity and Born charges with their ground state (32 atoms, 24 k-points, further k-points of its own for the field's response): 45 s on 16 vCPUs (AMD EPYC)."]}}